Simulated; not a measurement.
{"formula": "K2LiInAs2", "space_group": "Cmce", "property": "point defect", "of": {"defect": "K on Li's site"}, "method": {"name": "DD-RSH-CAM supercell at one k-point, with the atoms held where r²SCAN+rVV10 left them after a search in PBEsol, and corrected for its size", "program": "VASP 6.6.1, with our DFT code for the band gap and the permittivities, and pydefect 0.10.1 for the correction"}, "notes": ["Charges from +2 to −2 were calculated, in a supercell of 48 atoms whose images lie 11.9 Å apart. There, at one mean-value k-point, away from Γ, VASP relaxed 16 defect structures with PBEsol, and then, with r²SCAN+rVV10, the best at each charge that the defect held. A relaxation stops, often at its first step in the second functional, once it is predicted to gain under 4 meV more in the first or 8 meV in the second, and that gain is counted. One that runs out of steps may have up to 50 meV left. The size correction (after Kumagai and Oba) uses a static permittivity of 9.0 to 14.0 by axis.", "An electron that might trap itself beside it wasn't sought. Only the nearest neighbours are listed, so longer bonds may be left out.", "The remaining notes are on the crystal's structure and ground state.", "The gap in r²SCAN+rVV10 is typically 20 to 30% too narrow, by our tests."], "values": {"host_band_gap_eV": 1.72, "stable_charges": [0], "transition_levels": []}, "structure": {"cell": {"a": 12.818, "b": 15.461, "c": 6.367}, "sites": [["K", "8e", 0.25, 0.1766, 0.25], ["K", "8f", 0, 0.1741, 0.7263], ["Li", "8d", 0.3805, 0, 0], ["In", "8d", 0.1319, 0, 0], ["As", "8e", 0.25, 0.3987, 0.25], ["As", "8f", 0, 0.0984, 0.2312]], "relaxed_in": "r²SCAN+rVV10", "starting_structure": "a measured one from the Crystallography Open Database"}, "ground_state": {"method": "r²SCAN+rVV10", "program": "our DFT code", "energy_above_hull_meV_per_atom": 0, "magnetic_order": "none"}, "notes_on_the_results": {"notes": ["VASP then ran DD-RSH-CAM on one of the defect's structures and on the perfect cell, with the atoms held. Those are the states that were stable in r²SCAN or might become so, and the hybrid hasn't tested any other charge. The valence-band top is the perfect cell's highest level, moved by r²SCAN's step from its k-point to the true top, and the gap of 1.7 eV is DD-RSH-CAM's by our DFT code. DD-RSH-CAM's share of exact exchange falls from 100% at short range to 14% at long range, which is the inverse of the crystal's electronic permittivity, and is half way between at 0.4 Å.", "The defect is neutral at every Fermi level, with no level found in the gap. No positive state was found to be stable in the gap. No negative state was found to be stable in the gap.", "Counting from the valence-band top, the study from r²SCAN+rVV10's energies, in HSE06's gap of 1.4 eV, has no level in the gap.", "At a charge of 0, it has 4 As at 3.00 to 3.03 Å, 1 Li at 3.11 Å, 3 In at 3.28 to 3.34 Å and 2 K at 3.45 Å, where Li had 4 As at 2.75 to 2.79 Å, 1 Li at 3.06 Å, 3 In at 3.19 Å and 2 K at 3.42 Å."], "on_the_method": {"known_error": "This sort of defect wasn't checked systematically, but donors' levels deeper than 0.1 eV were 0.4 eV from measured ones on average, and anion vacancies' 0.2 eV."}}, "run_times": {"this_property": ["Our DFT code, r²SCAN DFPT permittivity and Born charges with their ground state (24 atoms, 45 k-points, further k-points of its own for the field's response): 64 s on 16 vCPUs (AMD EPYC).", "Our DFT code, RPA@r²SCAN dielectric matrix at one q-point with its ground state (24 atoms, 2 k-points, 2,632 empty bands, 100 eV screening cutoff): 3.3 min on 16 vCPUs (Intel Xeon).", "Our DFT code, DD-RSH-CAM single point (24 atoms, 45 k-points): 5.2 min on 32 vCPUs (AMD EPYC).", "Our DFT code, DD-RSH-CAM's screened stand-in single point with band energies (24 atoms, 45 k-points, bands at 1 k-point): 3.6 min on 32 vCPUs (AMD EPYC).", "Our DFT code, r²SCAN single point (24 atoms, 16 k-points): 22 s on 4 vCPUs (AMD EPYC).", "Our DFT code, r²SCAN single point (24 atoms, 72 k-points): 12 s on 16 vCPUs (AMD EPYC).", "Our DFT code, r²SCAN single point with band energies (24 atoms, 16 k-points, bands at 31 k-points): 12 s on 16 vCPUs (AMD EPYC).", "Our DFT code, r²SCAN single point with band energies, 3 runs (24 atoms, 16 k-points): from 27 s (bands at 9 k-points) to 31 s (bands at 5 k-points) on 4 vCPUs (AMD EPYC), summing to 86 s.", "Our DFT code, HSE06 single point with band energies (24 atoms, 45 k-points, bands at 1 k-point): 5.1 min on 32 vCPUs (AMD EPYC).", "Our DFT code, r²SCAN single point with band energies (24 atoms, 45 k-points, bands at 4 k-points): 12 s on 16 vCPUs (AMD EPYC).", "Our DFT code, r²SCAN DFPT Γ-point phonons, permittivity and Born charges with their ground state (24 atoms, 45 k-points, further k-points of its own for the field's response): 2.9 min on 16 vCPUs (AMD EPYC).", "pydefect, finite-size charge corrections, 15 runs: 2 s each on 4 vCPUs (Intel Xeon), summing to 30 s.", "Its runs, timed or not, include those on the perfect crystal, and the semilocal search for the defect's structures."]}}